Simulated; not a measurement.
{"material": "amorphous Hf₀.₇Ca₀.₃O₁.₇ on 4H-SiC", "family": "amorphous insulators on GaN and silicon carbide", "design": {"channel": "4H-SiC", "host": "Hf", "guest": "Ca", "share": 0.3, "nitrogen": 0}, "what": "one periodic stack of partly crystallised Hf₀.₇Ca₀.₃O₁.₇ and 4H-SiC(0001), with two interfaces", "formula": "Ca11Hf25C120H24O73Si120", "method": "Quenched from the melt with the learned potential PET-MAD, and partly relaxed in r²SCAN with the channel's inner planes held. The barriers use this stack's line-up, HSE06 edges for the channel, and dielectric-dependent PBE0 edges for the vibrating glass. The channel is two mirrored halves, whose backs are capped with hydrogen and face each other across a gap.", "check_against_measurements": {"summary": "Barriers for holes were compared with 18 photoemission values from three groups, mostly of simple oxides on GaN. A change of insulator within one group's values was 0.63 eV off, against 1.03 eV for predicting no change, but among the metal oxides alone it was hardly better than predicting no change. Barriers for electrons failed the same check (1.6 eV off, no better than no change), and oxynitrides, the interface's own dipole and the other properties are unchecked.", "properties": {"barrier for holes": {"bar": "missed, with an error in a change of 0.63 eV, where 0.5 was allowed and predicting no change gives 1.03", "least_change_taken_as_resolved": "0.65 eV"}}, "failed": {"barrier for electrons": "an error in a change of 1.63 eV, against a bar of 0.50 and 1.60 for predicting no change"}}, "known_limit": "Against 12 measured cases on GaN and SiC, ten of this method's conduction edges were within about 0.8 eV, as often high as low. MgO's was about 3 eV too low, and that of an oxide of Al and Ti 1.5 eV too high. So a change in the barrier for electrons between insulators was no better than predicting none.", "caveats": ["By our own rule, a cell is partly crystallised if its cations' strongest Bragg peak is over half a perfect crystal's. Glassy ones have 0.15 to 0.4 of it, and some lie between.", "The hybrid's gaps of these glasses can miss those of real films by about 2 eV either way. Silica's is 9.9 eV against a measured 8.9 (Afanas'ev and Stesmans, 2000), and MgO's barriers on GaN are 2.3 eV for holes and 0.1 for electrons, against a measured 1.2 and 2.8 (Supardan and colleagues, 2019)."], "against_photoemission": "This very pair wasn't compared. In the check's HfO₂ on 4H-SiC, the insulator's conduction edge over the channel's valence edge is 0.23 eV above one group's measured value, and the barrier for holes is 0.57 eV above one group's measured value. This design may miss by another amount.", "quench_ps": 13.8, "partly_crystallised": true, "strongest_bragg_peak_of_the_cations": 0.65, "barriers_ev": {"electrons": 1.123, "holes": 2.055}, "r2scan_gap_at_one_k_point_ev": 2.884, "largest_force_left_ev_angstrom": 0.053, "structure_from_learned_potential": {"lattice_angstrom": [[9.228, 5.328, 0.0], [-9.228, 5.328, 0.0], [0.0, 0.0, 44.152]], "sites_fractional": [["Si", 0.0087, 0.5102, 0.6196], ["Si", 0.1679, 0.8373, 0.6197], ["Si", 0.0001, 0.0049, 0.6229], ["Si", 0.1689, 0.3362, 0.622], ["Si", 0.3397, 0.6717, 0.6222], ["Si", 0.3367, 0.1655, 0.6208], ["Si", 0.5034, 0.4986, 0.6207], ["Si", 0.6705, 0.8344, 0.6217], ["Si", 0.5067, 0.0016, 0.6199], ["Si", 0.6673, 0.3302, 0.6197], ["Si", 0.8341, 0.6636, 0.6205], ["Si", 0.8396, 0.1766, 0.6216], ["C", 0.175, 0.6735, 0.606], ["C", 0.3378, 0.0016, 0.6064], ["C", 0.1697, 0.1691, 0.6077], ["C", 0.3366, 0.5024, 0.6079], ["C", 0.5044, 0.8339, 0.6068], ["C", 0.5016, 0.3332, 0.6062], ["C", 0.6685, 0.6669, 0.6069], ["C", 0.8341, 0.0045, 0.6078], ["C", 0.671, 0.1683, 0.6058], ["C", 0.8355, 0.499, 0.6062], ["C", 0.9988, 0.8353, 0.6071], ["C", 0.0061, 0.3396, 0.6067], ["Si", 0.1686, 0.6679, 0.5635], ["Si", 0.334, 0.0004, 0.5636], ["Si", 0.167, 0.1671, 0.5643], ["Si", 0.3336, 0.5004, 0.5642], ["Si", 0.5006, 0.8331, 0.5639], ["Si", 0.4999, 0.3333, 0.5635], ["Si", 0.6669, 0.6669, 0.5638], ["Si", 0.8332, 0.0008, 0.5644], ["Si", 0.6676, 0.1668, 0.5634], ["Si", 0.8336, 0.4997, 0.5635], ["Si", 0.9993, 0.8338, 0.5641], ["Si", 0.0011, 0.3341, 0.5638], ["C", 0.1667, 0.5, 0.5495], ["C", 0.3333, 0.8333, 0.5495], ["C", 0.1667, 1.0, 0.5495], ["C", 0.3333, 0.3333, 0.5495], ["C", 0.5, 0.6667, 0.5495], ["C", 0.5, 0.1667, 0.5495], ["C", 0.6667, 0.5, 0.5495], ["C", 0.8333, 0.8333, 0.5495], ["C", 0.6667, 1.0, 0.5495], ["C", 0.8333, 0.3333, 0.5495], ["C", 0.0, 0.6667, 0.5495], ["C", 0.0, 0.1667, 0.5495], ["Si", 0.1667, 0.5, 0.5066], ["Si", 0.3333, 0.8333, 0.5066], ["Si", 0.1667, 1.0, 0.5066], ["Si", 0.3333, 0.3333, 0.5066], ["Si", 0.5, 0.6667, 0.5066], ["Si", 0.5, 0.1667, 0.5066], ["Si", 0.6667, 0.5, 0.5066], ["Si", 0.8333, 0.8333, 0.5066], ["Si", 0.6667, 1.0, 0.5066], ["Si", 0.8333, 0.3333, 0.5066], ["Si", 0.0, 0.6667, 0.5066], ["Si", 0.0, 0.1667, 0.5066], ["C", 0.1667, 0.6667, 0.4923], ["C", 0.3333, 0.0, 0.4923], ["C", 0.1667, 0.1667, 0.4923], ["C", 0.3333, 0.5, 0.4923], ["C", 0.5, 0.8333, 0.4923], ["C", 0.5, 0.3333, 0.4923], ["C", 0.6667, 0.6667, 0.4923], ["C", 0.8333, 0.0, 0.4923], ["C", 0.6667, 0.1667, 0.4923], ["C", 0.8333, 0.5, 0.4923], ["C", 0.0, 0.8333, 0.4923], ["C", 0.0, 0.3333, 0.4923], ["Si", 0.1667, 0.6667, 0.4496], ["Si", 0.3333, 0.0, 0.4496], ["Si", 0.1667, 0.1667, 0.4496], ["Si", 0.3333, 0.5, 0.4496], ["Si", 0.5, 0.8333, 0.4496], ["Si", 0.5, 0.3333, 0.4496], ["Si", 0.6667, 0.6667, 0.4496], ["Si", 0.8333, 0.0, 0.4496], ["Si", 0.6667, 0.1667, 0.4496], ["Si", 0.8333, 0.5, 0.4496], ["Si", 0.0, 0.8333, 0.4496], ["Si", 0.0, 0.3333, 0.4496], ["C", 1.0, 0.5, 0.4355], ["C", 0.1667, 0.8333, 0.4355], ["C", 0.0, 0.0, 0.4355], ["C", 0.1667, 0.3333, 0.4355], ["C", 0.3333, 0.6667, 0.4355], ["C", 0.3333, 0.1667, 0.4355], ["C", 0.5, 0.5, 0.4355], ["C", 0.6667, 0.8333, 0.4355], ["C", 0.5, 1.0, 0.4355], ["C", 0.6667, 0.3333, 0.4355], ["C", 0.8333, 0.6667, 0.4355], ["C", 0.8333, 0.1667, 0.4355], ["Si", 1.0, 0.5, 0.3926], ["Si", 0.1667, 0.8333, 0.3926], ["Si", 0.0, 0.0, 0.3926], ["Si", 0.1667, 0.3333, 0.3926], ["Si", 0.3333, 0.6667, 0.3926], ["Si", 0.3333, 0.1667, 0.3926], ["Si", 0.5, 0.5, 0.3926], ["Si", 0.6667, 0.8333, 0.3926], ["Si", 0.5, 1.0, 0.3926], ["Si", 0.6667, 0.3333, 0.3926], ["Si", 0.8333, 0.6667, 0.3926], ["Si", 0.8333, 0.1667, 0.3926], ["C", 0.1667, 0.6667, 0.3783], ["C", 0.3333, 0.0, 0.3783], ["C", 0.1667, 0.1667, 0.3783], ["C", 0.3333, 0.5, 0.3783], ["C", 0.5, 0.8333, 0.3783], ["C", 0.5, 0.3333, 0.3783], ["C", 0.6667, 0.6667, 0.3783], ["C", 0.8333, 0.0, 0.3783], ["C", 0.6667, 0.1667, 0.3783], ["C", 0.8333, 0.5, 0.3783], ["C", 0.0, 0.8333, 0.3783], ["C", 0.0, 0.3333, 0.3783], ["H", 0.1667, 0.6667, 0.3541], ["H", 0.3333, 0.0, 0.3541], ["H", 0.1667, 0.1667, 0.3541], ["H", 0.3333, 0.5, 0.3541], ["H", 0.5, 0.8333, 0.3541], ["H", 0.5, 0.3333, 0.3541], ["H", 0.6667, 0.6667, 0.3541], ["H", 0.8333, 0.0, 0.3541], ["H", 0.6667, 0.1667, 0.3541], ["H", 0.8333, 0.5, 0.3541], ["H", 0.0, 0.8333, 0.3541], ["H", 0.0, 0.3333, 0.3541], ["Si", 0.9971, 0.4989, 1.0], ["Si", 0.1598, 0.8349, 0.0007], ["Si", 0.9955, 0.0003, 0.001], ["Si", 0.1584, 0.3292, 0.9997], ["Si", 0.3294, 0.6686, 0.9992], ["Si", 0.3304, 0.1681, 0.0011], ["Si", 0.5011, 0.5003, 0.9984], ["Si", 0.6628, 0.833, 0.9984], ["Si", 0.494, 0.9994, 0.0001], ["Si", 0.6667, 0.3383, 0.9999], ["Si", 0.8325, 0.67, 0.0008], ["Si", 0.8275, 0.1631, 0.9991], ["C", 0.1635, 0.6679, 0.0139], ["C", 0.3286, 0.9998, 0.0145], ["C", 0.1626, 0.1669, 0.0146], ["C", 0.3304, 0.4991, 0.0118], ["C", 0.496, 0.8332, 0.0138], ["C", 0.4991, 0.335, 0.0143], ["C", 0.6634, 0.6662, 0.0138], ["C", 0.8293, 0.9994, 0.0142], ["C", 0.6632, 0.1675, 0.013], ["C", 0.833, 0.5024, 0.0144], ["C", 0.9967, 0.8355, 0.015], ["C", 0.9948, 0.3308, 0.014], ["Si", 0.1664, 0.667, 0.0569], ["Si", 0.3327, 0.9998, 0.0572], ["Si", 0.1658, 0.167, 0.0573], ["Si", 0.3332, 0.5, 0.0562], ["Si", 0.4993, 0.8332, 0.0567], ["Si", 0.5002, 0.3342, 0.057], ["Si", 0.6657, 0.6663, 0.0566], ["Si", 0.8325, 0.9998, 0.0569], ["Si", 0.6662, 0.1668, 0.0566], ["Si", 0.8333, 0.5004, 0.057], ["Si", 0.9994, 0.8338, 0.0575], ["Si", 0.999, 0.3325, 0.0569], ["C", 0.1667, 0.5, 0.0712], ["C", 0.3333, 0.8333, 0.0712], ["C", 0.1667, 1.0, 0.0712], ["C", 0.3333, 0.3333, 0.0712], ["C", 0.5, 0.6667, 0.0712], ["C", 0.5, 0.1667, 0.0712], ["C", 0.6667, 0.5, 0.0712], ["C", 0.8333, 0.8333, 0.0712], ["C", 0.6667, 1.0, 0.0712], ["C", 0.8333, 0.3333, 0.0712], ["C", 0.0, 0.6667, 0.0712], ["C", 0.0, 0.1667, 0.0712], ["Si", 0.1667, 0.5, 0.1141], ["Si", 0.3333, 0.8333, 0.1141], ["Si", 0.1667, 1.0, 0.1141], ["Si", 0.3333, 0.3333, 0.1141], ["Si", 0.5, 0.6667, 0.1141], ["Si", 0.5, 0.1667, 0.1141], ["Si", 0.6667, 0.5, 0.1141], ["Si", 0.8333, 0.8333, 0.1141], ["Si", 0.6667, 1.0, 0.1141], ["Si", 0.8333, 0.3333, 0.1141], ["Si", 0.0, 0.6667, 0.1141], ["Si", 0.0, 0.1667, 0.1141], ["C", 0.1667, 0.6667, 0.1283], ["C", 0.3333, 0.0, 0.1283], ["C", 0.1667, 0.1667, 0.1283], ["C", 0.3333, 0.5, 0.1283], ["C", 0.5, 0.8333, 0.1283], ["C", 0.5, 0.3333, 0.1283], ["C", 0.6667, 0.6667, 0.1283], ["C", 0.8333, 0.0, 0.1283], ["C", 0.6667, 0.1667, 0.1283], ["C", 0.8333, 0.5, 0.1283], ["C", 0.0, 0.8333, 0.1283], ["C", 0.0, 0.3333, 0.1283], ["Si", 0.1667, 0.6667, 0.1711], ["Si", 0.3333, 0.0, 0.1711], ["Si", 0.1667, 0.1667, 0.1711], ["Si", 0.3333, 0.5, 0.1711], ["Si", 0.5, 0.8333, 0.1711], ["Si", 0.5, 0.3333, 0.1711], ["Si", 0.6667, 0.6667, 0.1711], ["Si", 0.8333, 0.0, 0.1711], ["Si", 0.6667, 0.1667, 0.1711], ["Si", 0.8333, 0.5, 0.1711], ["Si", 0.0, 0.8333, 0.1711], ["Si", 0.0, 0.3333, 0.1711], ["C", 1.0, 0.5, 0.1852], ["C", 0.1667, 0.8333, 0.1852], ["C", 0.0, 0.0, 0.1852], ["C", 0.1667, 0.3333, 0.1852], ["C", 0.3333, 0.6667, 0.1852], ["C", 0.3333, 0.1667, 0.1852], ["C", 0.5, 0.5, 0.1852], ["C", 0.6667, 0.8333, 0.1852], ["C", 0.5, 1.0, 0.1852], ["C", 0.6667, 0.3333, 0.1852], ["C", 0.8333, 0.6667, 0.1852], ["C", 0.8333, 0.1667, 0.1852], ["Si", 1.0, 0.5, 0.2281], ["Si", 0.1667, 0.8333, 0.2281], ["Si", 0.0, 0.0, 0.2281], ["Si", 0.1667, 0.3333, 0.2281], ["Si", 0.3333, 0.6667, 0.2281], ["Si", 0.3333, 0.1667, 0.2281], ["Si", 0.5, 0.5, 0.2281], ["Si", 0.6667, 0.8333, 0.2281], ["Si", 0.5, 1.0, 0.2281], ["Si", 0.6667, 0.3333, 0.2281], ["Si", 0.8333, 0.6667, 0.2281], ["Si", 0.8333, 0.1667, 0.2281], ["C", 0.1667, 0.6667, 0.2424], ["C", 0.3333, 0.0, 0.2424], ["C", 0.1667, 0.1667, 0.2424], ["C", 0.3333, 0.5, 0.2424], ["C", 0.5, 0.8333, 0.2424], ["C", 0.5, 0.3333, 0.2424], ["C", 0.6667, 0.6667, 0.2424], ["C", 0.8333, 0.0, 0.2424], ["C", 0.6667, 0.1667, 0.2424], ["C", 0.8333, 0.5, 0.2424], ["C", 0.0, 0.8333, 0.2424], ["C", 0.0, 0.3333, 0.2424], ["H", 0.1667, 0.6667, 0.2666], ["H", 0.3333, 0.0, 0.2666], ["H", 0.1667, 0.1667, 0.2666], ["H", 0.3333, 0.5, 0.2666], ["H", 0.5, 0.8333, 0.2666], ["H", 0.5, 0.3333, 0.2666], ["H", 0.6667, 0.6667, 0.2666], ["H", 0.8333, 0.0, 0.2666], ["H", 0.6667, 0.1667, 0.2666], ["H", 0.8333, 0.5, 0.2666], ["H", 0.0, 0.8333, 0.2666], ["H", 0.0, 0.3333, 0.2666], ["O", 0.524, 0.0079, 0.6566], ["Hf", 0.2403, 0.3078, 0.8178], ["O", 0.855, 0.2077, 0.6584], ["Hf", 0.994, 0.3833, 0.6878], ["O", 0.5224, 0.582, 0.7718], ["Hf", 0.1965, 0.7415, 0.6908], ["O", 0.9646, 0.2941, 0.9079], ["O", 0.3562, 0.928, 0.7105], ["O", 0.0921, 0.0289, 0.7757], ["O", 0.7522, 0.4052, 0.9008], ["O", 0.9085, 0.6787, 0.8435], ["O", 0.8712, 0.1412, 0.7787], ["Hf", 0.7097, 0.7548, 0.7519], ["O", 0.1865, 0.329, 0.7743], ["O", 0.3457, 0.1648, 0.6584], ["O", 0.9163, 0.6937, 0.9091], ["Hf", 0.4991, 0.6786, 0.8107], ["Hf", 0.3039, 0.2935, 0.6867], ["O", 0.6571, 0.121, 0.881], ["O", 0.3796, 0.4747, 0.7113], ["O", 0.4763, 0.9952, 0.9629], ["O", 0.8379, 0.9087, 0.8384], ["O", 0.9955, 0.0019, 0.9631], ["O", 0.0478, 0.8998, 0.8757], ["O", 0.9518, 0.5138, 0.7908], ["Hf", 0.4795, 0.9488, 0.8611], ["O", 0.1602, 0.6602, 0.9127], ["O", 0.3611, 0.7221, 0.7864], ["Ca", 0.5204, 0.6972, 0.9263], ["O", 0.8996, 0.2154, 0.8399], ["O", 0.5035, 0.4898, 0.6587], ["O", 0.2013, 0.166, 0.7207], ["O", 0.9925, 0.0137, 0.6592], ["O", 0.8439, 0.429, 0.7071], ["Ca", 0.8263, 0.3141, 0.7539], ["O", 0.8218, 0.6393, 0.6576], ["O", 0.4067, 0.1017, 0.8505], ["O", 0.5081, 0.4932, 0.9602], ["Hf", 0.5065, 0.1166, 0.691], ["O", 0.5481, 0.7835, 0.7233], ["Ca", 0.2076, 0.968, 0.7435], ["Hf", 0.7292, 0.5255, 0.9323], ["O", 0.6663, 0.821, 0.6595], ["O", 0.1428, 0.1391, 0.914], ["O", 0.4591, 0.8655, 0.9041], ["O", 0.0305, 0.5369, 0.6562], ["Hf", 0.332, 0.3178, 0.9339], ["O", 0.4758, 0.2963, 0.9093], ["Hf", 0.7722, 0.034, 0.8166], ["Hf", 0.0263, 0.139, 0.7518], ["Hf", 0.7949, 0.5356, 0.8053], ["O", 0.2466, 0.9546, 0.9101], ["O", 0.5978, 0.063, 0.8172], ["Hf", 0.8116, 0.7711, 0.8702], ["O", 0.3093, 0.5146, 0.8273], ["O", 0.0144, 0.51, 0.8609], ["O", 0.3262, 0.1776, 0.9647], ["Ca", 0.0179, 0.8963, 0.8146], ["O", 0.6293, 0.5989, 0.8407], ["O", 0.8231, 0.1515, 0.9617], ["O", 0.0032, 0.4917, 0.9633], ["O", 0.6453, 0.1188, 0.7196], ["Ca", 0.4486, 0.3542, 0.7544], ["O", 0.6765, 0.3569, 0.9628], ["O", 0.1501, 0.8416, 0.963], ["O", 0.1349, 0.114, 0.8379], ["O", 0.8426, 0.6794, 0.9637], ["Hf", 0.5095, 0.6608, 0.6873], ["O", 0.1687, 0.339, 0.6603], ["Hf", 0.7049, 0.4761, 0.6882], ["O", 0.3545, 0.6796, 0.6603], ["O", 0.662, 0.861, 0.7847], ["Ca", 0.9368, 0.835, 0.6895], ["Ca", 0.2942, 0.5509, 0.7496], ["O", 0.1436, 0.3169, 0.9615], ["Hf", 0.0399, 0.8946, 0.9278], ["O", 0.0667, 0.7684, 0.7163], ["Ca", 0.6139, 0.1773, 0.9279], ["Hf", 0.243, 0.1064, 0.8734], ["Hf", 0.8351, 0.3127, 0.8681], ["Ca", 0.1588, 0.598, 0.8169], ["O", 0.6408, 0.5978, 0.8992], ["O", 0.4156, 0.3124, 0.8059], ["O", 0.5614, 0.8339, 0.8439], ["Hf", 0.3177, 0.8426, 0.9354], ["O", 0.1569, 0.5522, 0.7104], ["O", 0.2541, 0.8022, 0.8507], ["O", 0.6544, 0.3166, 0.6569], ["O", 0.1619, 0.8399, 0.6563], ["O", 0.8283, 0.7079, 0.7807], ["Ca", 0.5097, 0.9337, 0.7572], ["Hf", 0.9385, 0.1134, 0.9305], ["O", 0.6872, 0.3635, 0.8407], ["O", 0.9624, 0.2408, 0.7198], ["Hf", 0.0751, 0.7071, 0.8753], ["O", 0.4105, 0.0762, 0.772], ["O", 0.6588, 0.8311, 0.9625], ["Hf", 0.1227, 0.4726, 0.9304], ["O", 0.3195, 0.6736, 0.9614], ["O", 0.8571, 0.9225, 0.909], ["O", 0.869, 0.9385, 0.7301], ["O", 0.6869, 0.6353, 0.7111], ["Ca", 0.7724, 0.0262, 0.6936], ["O", 0.5091, 0.3064, 0.7065], ["Hf", 0.5638, 0.421, 0.8681], ["O", 0.3053, 0.4791, 0.9169], ["O", 0.3493, 0.3266, 0.8635], ["O", 0.6578, 0.3576, 0.7792], ["Hf", 0.5133, 0.1907, 0.8072]]}, "structure_after_r2scan": {"lattice_angstrom": [[9.228, 5.328, 0.0], [-9.228, 5.328, 0.0], [0.0, 0.0, 44.152]], "sites_fractional": [["Si", 0.0079, 0.5075, 0.6196], ["Si", 0.1675, 0.835, 0.6199], ["Si", 0.9997, 0.0027, 0.6229], ["Si", 0.1686, 0.3337, 0.6218], ["Si", 0.3392, 0.6694, 0.622], ["Si", 0.3363, 0.1635, 0.6206], ["Si", 0.5027, 0.4965, 0.6205], ["Si", 0.6699, 0.8319, 0.6217], ["Si", 0.5063, 0.9997, 0.6198], ["Si", 0.6669, 0.3283, 0.6195], ["Si", 0.8333, 0.6609, 0.6205], ["Si", 0.8388, 0.1741, 0.6215], ["C", 0.1741, 0.6713, 0.6062], ["C", 0.3371, 0.9994, 0.6064], ["C", 0.1692, 0.167, 0.6077], ["C", 0.336, 0.5003, 0.6078], ["C", 0.5041, 0.8322, 0.6067], ["C", 0.5013, 0.3314, 0.6061], ["C", 0.6683, 0.665, 0.6069], ["C", 0.8338, 0.0024, 0.6078], ["C", 0.6705, 0.1663, 0.6057], ["C", 0.8353, 0.4972, 0.6062], ["C", 0.9986, 0.8332, 0.6073], ["C", 0.0056, 0.3375, 0.6067], ["Si", 0.1686, 0.6676, 0.5636], ["Si", 0.3339, 0.9999, 0.5637], ["Si", 0.1668, 0.1666, 0.5643], ["Si", 0.3335, 0.5, 0.5642], ["Si", 0.5006, 0.8328, 0.5639], ["Si", 0.4999, 0.3329, 0.5635], ["Si", 0.6669, 0.6665, 0.5639], ["Si", 0.8329, 0.0003, 0.5645], ["Si", 0.6676, 0.1665, 0.5634], ["Si", 0.8336, 0.4993, 0.5635], ["Si", 0.9992, 0.8334, 0.5642], ["Si", 0.0011, 0.3338, 0.5639], ["C", 0.1667, 0.5, 0.5495], ["C", 0.3333, 0.8333, 0.5495], ["C", 0.1667, 1.0, 0.5495], ["C", 0.3333, 0.3333, 0.5495], ["C", 0.5, 0.6667, 0.5495], ["C", 0.5, 0.1667, 0.5495], ["C", 0.6667, 0.5, 0.5495], ["C", 0.8333, 0.8333, 0.5495], ["C", 0.6667, 1.0, 0.5495], ["C", 0.8333, 0.3333, 0.5495], ["C", 0.0, 0.6667, 0.5495], ["C", 0.0, 0.1667, 0.5495], ["Si", 0.1667, 0.5, 0.5066], ["Si", 0.3333, 0.8333, 0.5066], ["Si", 0.1667, 1.0, 0.5066], ["Si", 0.3333, 0.3333, 0.5066], ["Si", 0.5, 0.6667, 0.5066], ["Si", 0.5, 0.1667, 0.5066], ["Si", 0.6667, 0.5, 0.5066], ["Si", 0.8333, 0.8333, 0.5066], ["Si", 0.6667, 1.0, 0.5066], ["Si", 0.8333, 0.3333, 0.5066], ["Si", 0.0, 0.6667, 0.5066], ["Si", 0.0, 0.1667, 0.5066], ["C", 0.1667, 0.6667, 0.4923], ["C", 0.3333, 0.0, 0.4923], ["C", 0.1667, 0.1667, 0.4923], ["C", 0.3333, 0.5, 0.4923], ["C", 0.5, 0.8333, 0.4923], ["C", 0.5, 0.3333, 0.4923], ["C", 0.6667, 0.6667, 0.4923], ["C", 0.8333, 0.0, 0.4923], ["C", 0.6667, 0.1667, 0.4923], ["C", 0.8333, 0.5, 0.4923], ["C", 0.0, 0.8333, 0.4923], ["C", 0.0, 0.3333, 0.4923], ["Si", 0.1667, 0.6667, 0.4496], ["Si", 0.3333, 0.0, 0.4496], ["Si", 0.1667, 0.1667, 0.4496], ["Si", 0.3333, 0.5, 0.4496], ["Si", 0.5, 0.8333, 0.4496], ["Si", 0.5, 0.3333, 0.4496], ["Si", 0.6667, 0.6667, 0.4496], ["Si", 0.8333, 0.0, 0.4496], ["Si", 0.6667, 0.1667, 0.4496], ["Si", 0.8333, 0.5, 0.4496], ["Si", 0.0, 0.8333, 0.4496], ["Si", 0.0, 0.3333, 0.4496], ["C", 1.0, 0.5, 0.4355], ["C", 0.1667, 0.8333, 0.4355], ["C", 0.0, 0.0, 0.4355], ["C", 0.1667, 0.3333, 0.4355], ["C", 0.3333, 0.6667, 0.4355], ["C", 0.3333, 0.1667, 0.4355], ["C", 0.5, 0.5, 0.4355], ["C", 0.6667, 0.8333, 0.4355], ["C", 0.5, 1.0, 0.4355], ["C", 0.6667, 0.3333, 0.4355], ["C", 0.8333, 0.6667, 0.4355], ["C", 0.8333, 0.1667, 0.4355], ["Si", 1.0, 0.5, 0.3926], ["Si", 0.1667, 0.8333, 0.3926], ["Si", 0.0, 0.0, 0.3926], ["Si", 0.1667, 0.3333, 0.3926], ["Si", 0.3333, 0.6667, 0.3926], ["Si", 0.3333, 0.1667, 0.3926], ["Si", 0.5, 0.5, 0.3926], ["Si", 0.6667, 0.8333, 0.3926], ["Si", 0.5, 1.0, 0.3926], ["Si", 0.6667, 0.3333, 0.3926], ["Si", 0.8333, 0.6667, 0.3926], ["Si", 0.8333, 0.1667, 0.3926], ["C", 0.1667, 0.6667, 0.3783], ["C", 0.3333, 0.0, 0.3783], ["C", 0.1667, 0.1667, 0.3783], ["C", 0.3333, 0.5, 0.3783], ["C", 0.5, 0.8333, 0.3783], ["C", 0.5, 0.3333, 0.3783], ["C", 0.6667, 0.6667, 0.3783], ["C", 0.8333, 0.0, 0.3783], ["C", 0.6667, 0.1667, 0.3783], ["C", 0.8333, 0.5, 0.3783], ["C", 0.0, 0.8333, 0.3783], ["C", 0.0, 0.3333, 0.3783], ["H", 0.1667, 0.6667, 0.3541], ["H", 0.3333, 0.0, 0.3541], ["H", 0.1667, 0.1667, 0.3541], ["H", 0.3333, 0.5, 0.3541], ["H", 0.5, 0.8333, 0.3541], ["H", 0.5, 0.3333, 0.3541], ["H", 0.6667, 0.6667, 0.3541], ["H", 0.8333, 0.0, 0.3541], ["H", 0.6667, 0.1667, 0.3541], ["H", 0.8333, 0.5, 0.3541], ["H", 0.0, 0.8333, 0.3541], ["H", 0.0, 0.3333, 0.3541], ["Si", 0.9969, 0.4977, 0.9996], ["Si", 0.1601, 0.8333, 0.0009], ["Si", 0.9957, 0.9994, 0.001], ["Si", 0.159, 0.3285, 1.0], ["Si", 0.3296, 0.6665, 0.9993], ["Si", 0.3303, 0.166, 0.0013], ["Si", 0.5009, 0.4984, 0.9985], ["Si", 0.6629, 0.8319, 0.9982], ["Si", 0.4938, 0.9976, 0.0001], ["Si", 0.6664, 0.3368, 0.9997], ["Si", 0.8332, 0.67, 0.0009], ["Si", 0.828, 0.162, 0.9991], ["C", 0.1635, 0.6664, 0.0138], ["C", 0.3289, 0.9985, 0.0146], ["C", 0.1628, 0.1657, 0.0146], ["C", 0.3309, 0.498, 0.012], ["C", 0.4964, 0.832, 0.0137], ["C", 0.499, 0.3334, 0.0143], ["C", 0.6637, 0.6653, 0.0136], ["C", 0.8294, 0.9982, 0.0141], ["C", 0.6632, 0.1663, 0.0128], ["C", 0.833, 0.5016, 0.0141], ["C", 0.9974, 0.835, 0.0151], ["C", 0.995, 0.3303, 0.0139], ["Si", 0.1663, 0.6667, 0.0568], ["Si", 0.3325, 0.9995, 0.0572], ["Si", 0.1656, 0.1665, 0.0572], ["Si", 0.3333, 0.4997, 0.0562], ["Si", 0.4993, 0.8329, 0.0566], ["Si", 0.5003, 0.3338, 0.0569], ["Si", 0.6657, 0.6661, 0.0566], ["Si", 0.8325, 0.9995, 0.0568], ["Si", 0.6661, 0.1665, 0.0564], ["Si", 0.8333, 0.5002, 0.0569], ["Si", 0.9995, 0.8337, 0.0575], ["Si", 0.9989, 0.3323, 0.0568], ["C", 0.1667, 0.5, 0.0712], ["C", 0.3333, 0.8333, 0.0712], ["C", 0.1667, 1.0, 0.0712], ["C", 0.3333, 0.3333, 0.0712], ["C", 0.5, 0.6667, 0.0712], ["C", 0.5, 0.1667, 0.0712], ["C", 0.6667, 0.5, 0.0712], ["C", 0.8333, 0.8333, 0.0712], ["C", 0.6667, 1.0, 0.0712], ["C", 0.8333, 0.3333, 0.0712], ["C", 0.0, 0.6667, 0.0712], ["C", 0.0, 0.1667, 0.0712], ["Si", 0.1667, 0.5, 0.1141], ["Si", 0.3333, 0.8333, 0.1141], ["Si", 0.1667, 1.0, 0.1141], ["Si", 0.3333, 0.3333, 0.1141], ["Si", 0.5, 0.6667, 0.1141], ["Si", 0.5, 0.1667, 0.1141], ["Si", 0.6667, 0.5, 0.1141], ["Si", 0.8333, 0.8333, 0.1141], ["Si", 0.6667, 1.0, 0.1141], ["Si", 0.8333, 0.3333, 0.1141], ["Si", 0.0, 0.6667, 0.1141], ["Si", 0.0, 0.1667, 0.1141], ["C", 0.1667, 0.6667, 0.1283], ["C", 0.3333, 0.0, 0.1283], ["C", 0.1667, 0.1667, 0.1283], ["C", 0.3333, 0.5, 0.1283], ["C", 0.5, 0.8333, 0.1283], ["C", 0.5, 0.3333, 0.1283], ["C", 0.6667, 0.6667, 0.1283], ["C", 0.8333, 0.0, 0.1283], ["C", 0.6667, 0.1667, 0.1283], ["C", 0.8333, 0.5, 0.1283], ["C", 0.0, 0.8333, 0.1283], ["C", 0.0, 0.3333, 0.1283], ["Si", 0.1667, 0.6667, 0.1711], ["Si", 0.3333, 0.0, 0.1711], ["Si", 0.1667, 0.1667, 0.1711], ["Si", 0.3333, 0.5, 0.1711], ["Si", 0.5, 0.8333, 0.1711], ["Si", 0.5, 0.3333, 0.1711], ["Si", 0.6667, 0.6667, 0.1711], ["Si", 0.8333, 0.0, 0.1711], ["Si", 0.6667, 0.1667, 0.1711], ["Si", 0.8333, 0.5, 0.1711], ["Si", 0.0, 0.8333, 0.1711], ["Si", 0.0, 0.3333, 0.1711], ["C", 1.0, 0.5, 0.1852], ["C", 0.1667, 0.8333, 0.1852], ["C", 0.0, 0.0, 0.1852], ["C", 0.1667, 0.3333, 0.1852], ["C", 0.3333, 0.6667, 0.1852], ["C", 0.3333, 0.1667, 0.1852], ["C", 0.5, 0.5, 0.1852], ["C", 0.6667, 0.8333, 0.1852], ["C", 0.5, 1.0, 0.1852], ["C", 0.6667, 0.3333, 0.1852], ["C", 0.8333, 0.6667, 0.1852], ["C", 0.8333, 0.1667, 0.1852], ["Si", 1.0, 0.5, 0.2281], ["Si", 0.1667, 0.8333, 0.2281], ["Si", 0.0, 0.0, 0.2281], ["Si", 0.1667, 0.3333, 0.2281], ["Si", 0.3333, 0.6667, 0.2281], ["Si", 0.3333, 0.1667, 0.2281], ["Si", 0.5, 0.5, 0.2281], ["Si", 0.6667, 0.8333, 0.2281], ["Si", 0.5, 1.0, 0.2281], ["Si", 0.6667, 0.3333, 0.2281], ["Si", 0.8333, 0.6667, 0.2281], ["Si", 0.8333, 0.1667, 0.2281], ["C", 0.1667, 0.6667, 0.2424], ["C", 0.3333, 0.0, 0.2424], ["C", 0.1667, 0.1667, 0.2424], ["C", 0.3333, 0.5, 0.2424], ["C", 0.5, 0.8333, 0.2424], ["C", 0.5, 0.3333, 0.2424], ["C", 0.6667, 0.6667, 0.2424], ["C", 0.8333, 0.0, 0.2424], ["C", 0.6667, 0.1667, 0.2424], ["C", 0.8333, 0.5, 0.2424], ["C", 0.0, 0.8333, 0.2424], ["C", 0.0, 0.3333, 0.2424], ["H", 0.1667, 0.6667, 0.2666], ["H", 0.3333, 0.0, 0.2666], ["H", 0.1667, 0.1667, 0.2666], ["H", 0.3333, 0.5, 0.2666], ["H", 0.5, 0.8333, 0.2666], ["H", 0.5, 0.3333, 0.2666], ["H", 0.6667, 0.6667, 0.2666], ["H", 0.8333, 0.0, 0.2666], ["H", 0.6667, 0.1667, 0.2666], ["H", 0.8333, 0.5, 0.2666], ["H", 0.0, 0.8333, 0.2666], ["H", 0.0, 0.3333, 0.2666], ["O", 0.5223, 0.0036, 0.6565], ["Hf", 0.2396, 0.2971, 0.8177], ["O", 0.8543, 0.2034, 0.6584], ["Hf", 0.9947, 0.3782, 0.6878], ["O", 0.5228, 0.5731, 0.772], ["Hf", 0.1953, 0.7356, 0.6908], ["O", 0.9615, 0.2875, 0.9079], ["O", 0.3549, 0.9225, 0.7103], ["O", 0.0909, 0.0239, 0.7767], ["O", 0.735, 0.3956, 0.9002], ["O", 0.9112, 0.6726, 0.8437], ["O", 0.8654, 0.131, 0.7784], ["Hf", 0.7112, 0.7462, 0.7519], ["O", 0.1781, 0.3237, 0.7747], ["O", 0.3442, 0.1612, 0.6581], ["O", 0.9204, 0.6865, 0.9096], ["Hf", 0.4999, 0.6693, 0.8109], ["Hf", 0.3012, 0.2862, 0.6867], ["O", 0.6547, 0.1125, 0.8819], ["O", 0.3785, 0.4674, 0.7114], ["O", 0.4751, 0.99, 0.9629], ["O", 0.8416, 0.9005, 0.8375], ["O", 0.9948, 0.9996, 0.963], ["O", 0.0502, 0.8928, 0.8758], ["O", 0.9524, 0.5057, 0.7913], ["Hf", 0.4794, 0.9383, 0.861], ["O", 0.1615, 0.6526, 0.9127], ["O", 0.3621, 0.7128, 0.7871], ["Ca", 0.5191, 0.6907, 0.9264], ["O", 0.8949, 0.2075, 0.8398], ["O", 0.5021, 0.4863, 0.6585], ["O", 0.2008, 0.1584, 0.721], ["O", 0.9919, 0.0104, 0.6592], ["O", 0.8434, 0.4223, 0.7069], ["Ca", 0.827, 0.3081, 0.7538], ["O", 0.8206, 0.6351, 0.6576], ["O", 0.4008, 0.0849, 0.8499], ["O", 0.5062, 0.489, 0.9601], ["Hf", 0.5067, 0.1105, 0.6911], ["O", 0.5472, 0.7754, 0.7233], ["Ca", 0.2059, 0.9606, 0.7441], ["Hf", 0.7366, 0.5278, 0.9329], ["O", 0.6647, 0.8158, 0.6594], ["O", 0.1371, 0.1333, 0.9143], ["O", 0.4567, 0.8572, 0.9043], ["O", 0.0294, 0.5318, 0.6564], ["Hf", 0.3277, 0.3119, 0.9347], ["O", 0.4472, 0.266, 0.9071], ["Hf", 0.7707, 0.0238, 0.8166], ["Hf", 0.025, 0.1331, 0.7522], ["Hf", 0.7958, 0.5274, 0.8057], ["O", 0.2457, 0.9478, 0.9106], ["O", 0.5955, 0.0503, 0.8178], ["Hf", 0.8135, 0.7662, 0.8697], ["O", 0.3123, 0.5048, 0.8275], ["O", 0.0098, 0.5014, 0.8615], ["O", 0.3268, 0.1728, 0.9649], ["Ca", 0.0293, 0.8934, 0.8161], ["O", 0.6342, 0.5895, 0.8408], ["O", 0.8244, 0.1496, 0.9617], ["O", 0.0011, 0.4895, 0.9629], ["O", 0.6463, 0.1126, 0.7192], ["Ca", 0.4545, 0.3507, 0.7537], ["O", 0.675, 0.3548, 0.9624], ["O", 0.1503, 0.8375, 0.9632], ["O", 0.1343, 0.1102, 0.8398], ["O", 0.8464, 0.6836, 0.9638], ["Hf", 0.5071, 0.6544, 0.687], ["O", 0.1689, 0.3353, 0.6602], ["Hf", 0.7053, 0.4704, 0.688], ["O", 0.3535, 0.6755, 0.6601], ["O", 0.6626, 0.8517, 0.7847], ["Ca", 0.9377, 0.8304, 0.6892], ["Ca", 0.2935, 0.543, 0.7498], ["O", 0.1467, 0.3169, 0.9618], ["Hf", 0.0404, 0.8895, 0.9284], ["O", 0.0648, 0.7607, 0.7163], ["Ca", 0.6006, 0.1715, 0.9278], ["Hf", 0.2495, 0.1059, 0.8748], ["Hf", 0.8333, 0.3028, 0.8687], ["Ca", 0.1589, 0.5842, 0.8176], ["O", 0.6408, 0.5906, 0.9003], ["O", 0.4029, 0.2887, 0.8026], ["O", 0.5664, 0.8251, 0.8446], ["Hf", 0.3169, 0.8353, 0.9358], ["O", 0.1588, 0.5471, 0.7104], ["O", 0.2558, 0.7889, 0.8507], ["O", 0.655, 0.3139, 0.6566], ["O", 0.1615, 0.836, 0.6566], ["O", 0.8279, 0.6971, 0.7805], ["Ca", 0.5109, 0.9237, 0.7571], ["Hf", 0.9307, 0.1026, 0.9302], ["O", 0.6861, 0.3526, 0.8407], ["O", 0.9642, 0.2343, 0.7195], ["Hf", 0.0782, 0.7011, 0.8756], ["O", 0.4097, 0.0589, 0.7724], ["O", 0.659, 0.8295, 0.9621], ["Hf", 0.1213, 0.465, 0.9306], ["O", 0.3189, 0.6677, 0.9615], ["O", 0.8551, 0.913, 0.9085], ["O", 0.8693, 0.9306, 0.7304], ["O", 0.6864, 0.6286, 0.7111], ["Ca", 0.774, 0.0207, 0.6933], ["O", 0.5085, 0.3003, 0.706], ["Hf", 0.57, 0.4146, 0.869], ["O", 0.3029, 0.4717, 0.9161], ["O", 0.36, 0.3219, 0.8603], ["O", 0.6576, 0.3478, 0.7797], ["Hf", 0.5104, 0.1786, 0.8071]]}, "definitions": "The barrier for holes is the channel's valence edge less the insulator's, and that for electrons is the insulator's conduction edge less the channel's. By our own rule, the glass's valence edge passes over one filled level for every 20 anions, which in oxides usually puts it 0.2 to 0.7 eV under the highest, and with nitrogen can put it further. Its conduction edge passes over up to as many empty levels that are spread over fewer than ten atoms.", "run_times": ["r²SCAN and HSE06 on the channel's crystal (8 atoms): 8 s on 16 vCPUs (Intel Xeon).", "melt, quench and vibrations of the glass with PET-MAD, 6 runs (100 atoms): 1,491 to 6,026 s each on 4 vCPUs (AMD EPYC).", "r²SCAN relaxation of the glass in the DFT code, 6 runs (100 atoms): 121 to 696 s each on 16 vCPUs (AMD EPYC).", "levels of the glass in the DFT code, once with HSE06 and twice with dielectric-dependent PBE0, 6 runs (100 atoms): 595 to 1,280 s each on 16 vCPUs (AMD EPYC, Intel Xeon).", "melt and quench of the insulator on the channel with PET-MAD, 10 runs (277 atoms): 657 to 1,411 s each on 16 vCPUs (AMD EPYC, Intel Xeon).", "r²SCAN relaxation of the stack in the DFT code, 10 runs (373 atoms): 231 to 548 s each on 16 vCPUs (AMD EPYC, Intel Xeon)."]}